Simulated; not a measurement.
{"formula": "HgAsP", "space_group": "R3m", "property": "band gap", "method": {"name": "HSE06, without phonons or spin–orbit coupling, but for the values that name the coupling", "program": "dft"}, "notes": ["HSE06's band edges were sought on its k-mesh, at points where the ground state's bands lie at or near their edges, and where its own levels pointed to a narrower gap. So a place that symmetry doesn't fix is usually taken from those bands, and is only rough.", "The change that spin–orbit coupling makes to the gap is from HSE06 made self-consistent with it.", "In our tests on 16 gaps under 4 eV, HSE06 with the coupling was 0.2 eV narrower than measured on average, and it can be 1 eV narrower in an ionic crystal.", "Coordinates of k are in the reciprocal axes of the conventional cell."], "structure": {"cell": {"a": 3.413, "c": 22.104}, "sites": [["Hg", "3a", 0, 0, 0], ["As", "3a", 0, 0, 0.1948], ["P", "3a", 0, 0, 0.4689]], "relaxed_in": "r²SCAN+rVV10", "starting_structure": "a calculated one from the Alexandria database"}, "values": {"band_gap_eV": 0.87, "gap_type": "indirect", "valence_top_at": "Γ", "conduction_bottom_at": "near k = (0.33, 0, 1.16)", "least_direct_gap_eV": 1.57, "least_direct_gap_at": "zone-boundary point k = (0, 0.5, 1)", "band_gap_with_spin_orbit_eV": 0.79, "least_direct_gap_with_spin_orbit_eV": 1.49}, "ground_state": {"method": "r²SCAN+rVV10", "program": "dft", "energy_above_hull_meV_per_atom": 63, "band_gap_eV": 0.58, "band_gap_with_spin_orbit_eV": 0.54, "magnetic_order": "none"}, "notes_on_the_results": {"notes": ["The remaining notes are on the crystal's structure and ground state.", "The crystal's relaxation began in space group Cm with 3 atoms in the primitive cell, and ended within 0.03 Å of the higher symmetry of space group R3m."], "on_the_method": {"known_error": "In our tests on 27 semiconductors to which it gave under 1 eV, HSE06 missed the measured gap by 0.2 eV on average."}}, "run_times": {"this_property": ["HSE06 single point with band energies, 2 runs (3 atoms): 6 s (50 k-points, bands at 2 k-points) and 30 s (200 k-points, bands at 7 k-points) on 16 vCPUs (AMD EPYC).", "HSE06+SOC single point with band energies (3 atoms, 50 k-points, bands at 2 k-points): 20 s on 16 vCPUs (AMD EPYC).", "Together these used 15 vCPU-minutes."]}}